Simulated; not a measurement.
{"formula": "Ba2V2Te2O11", "space_group": "P2_1/m", "property": "the gap in a hybrid that is tuned to an exact condition in this crystal", "method": {"name": "an optimally tuned hybrid, starting from the crystal as relaxed in r²SCAN", "program": "Our DFT code; Quantum ESPRESSO 7.5 and the patched development version 8.0dev_s227 for the tuning; Wannier90 4.0.3", "run_in": "an optimally tuned hybrid with spin–orbit coupling", "in_general": "It is a PBE-based variant of Wing et al.'s hybrid (arXiv:2012.03278). Exact exchange has a share 1/ε∞ at long range. At short range it is tuned until removing an electron from a valence Wannier function costs its level's depth. Elements beyond Ni bring spin–orbit coupling. On 16 simple solids' measured cells, ours missed measured gaps by 0.13 eV on average, 0.4 at worst, allowing for omitted zero-point motion. Quantum ESPRESSO gives the energies, Wannier90 the function, pydefect the images' term and our DFT code the bands. Our own scripts find the share and the function's level and spread, and take spin–orbit coupling and off-mesh edges from a simpler hybrid.", "caveats": ["With r²SCAN's permittivity in place of a hybrid's, this version's gaps lay 0.1 eV under the published method's on average in 16 solids, and 0.3 eV under at most."]}, "notes": ["The crystal as relaxed in r²SCAN was calculated, with no atom moved, in a hybrid based on PBE whose share of exact exchange changes smoothly with the distance between electrons, from one value to another, and is half-way at 1.3 Å. That distance, set by a range parameter of 0.2 per bohr, is held fixed. Quantum ESPRESSO and Wannier90 tuned the share, and our DFT code gave the bands.", "The share at short range was tuned on a Wannier function of the topmost isolated valence bands (33 per formula unit), the one whose mean level was highest in a first trial. Its centre is at O, and its spread is 1.17 Å²."], "structure": {"cell": {"a": 7.525, "b": 7.684, "c": 9.629, "beta": 93.81}, "sites": [["Ba", "2e", 0.1313, 0.25, 0.3556], ["Ba", "2e", 0.8662, 0.25, 0.9275], ["V", "2e", 0.3887, 0.25, 0.0754], ["V", "2e", 0.6854, 0.25, 0.5131], ["Te", "4f", 0.289, 0.0359, 0.7382], ["O", "2e", 0.1959, 0.25, 0.6464], ["O", "2e", 0.3385, 0.25, 0.8896], ["O", "2e", 0.4846, 0.25, 0.4346], ["O", "2e", 0.6145, 0.25, 0.1175], ["O", "2e", 0.6787, 0.25, 0.6832], ["O", "4f", 0.082, 0.5195, 0.8195], ["O", "4f", 0.1949, 0.5676, 0.5507], ["O", "4f", 0.2957, 0.0751, 0.1422]], "relaxed_in": "r²SCAN", "starting_structure": "a measured one from the Crystallography Open Database"}, "values": {"band_gap_by_the_optimally_tuned_hybrid_in_eV": 5.44, "excess_of_the_least_direct_gap_over_the_band_gap_by_the_optimally_tuned_hybrid_in_eV": 0.03, "tuned_share_of_exact_exchange_at_short_range_in_%": 26, "spread_of_the_Wannier_function_that_it's_tuned_on_in_Å²": 1.17}, "notes_on_the_results": {"notes": ["At long range the share is 26.7%, the inverse of the electronic permittivity, which by perturbation theory in r²SCAN is 3.74, the mean of the principal values 3.40, 3.91 and 3.93.", "In exact theory, taking an electron out of the highest filled level costs just that level's depth. A solid's bands are too spread out to show whether a hybrid obeys this, so it is asked of the function. In a cell of 68 atoms, with 0.54 eV added for the hole's periodic images, taking the electron out cost 0.04 eV more than the depth at a share of 25%, and 0.21 eV less than the depth at a share of 31%. A straight line through those gives the tuned share, 26.0%. An error of a tenth in the images' term would move that by 1.2 points.", "Band gap in the tuned hybrid, with spin–orbit coupling: 5.44 eV, indirect, from the zone-boundary point k = (0.5, 0, 0) to the zone-boundary point k = (0.5, 0, −0.5). The least direct gap is 5.47 eV, at the zone-boundary point k = (0.5, 0, −0.5). Without the coupling the band gap is 5.46 eV. The change that the coupling makes was found on a coarser k-mesh. Here k is in the reciprocal axes of the conventional cell."]}, "run_times": {"this_calculation": ["Our DFT code, r²SCAN DFPT permittivity and Born charges with their ground state (34 atoms, 3×3×3 k-mesh, further k-points of its own for the field's response): 19 s on 16 vCPUs (AMD EPYC).", "pydefect, image-charge correction: 2 s on 4 vCPUs (AMD EPYC).", "Our DFT code, PBE-based global hybrid single point with band energies, 2 runs (34 atoms): 2.4 min (8 k-points, bands at 4 k-points) and 4.5 min (12 k-points, bands at 6 k-points) on 16 vCPUs (AMD EPYC).", "Our DFT code, range-separated hybrid single point, 2 runs (34 atoms): 1.9 min (8 k-points) and 1.9 min (12 k-points) on 16 vCPUs.", "Our DFT code, r²SCAN+SOC single point with band energies (34 atoms, 12 k-points, with a search for the band edges over many further k-points): 33 s on 16 vCPUs (AMD EPYC).", "Our DFT code, PBE-based global hybrid+SOC single point with band energies (34 atoms, 8 k-points, bands at 1 k-point): 41 min on 8 vCPUs (Intel Xeon)."]}}